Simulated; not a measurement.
{"formula": "MoC", "space_group": "P-6m2", "property": "electron–phonon coupling and superconductivity", "method": {"name": "Harmonic phonons and their coupling to the electrons by linear response in r²SCAN, without spin–orbit coupling, and then the isotropic Eliashberg equations, with an assumed μ* of 0.13, the conventional value (arXiv:cond-mat/9604124), which we take at the phonons' root mean square energy", "program": "dft", "known_error": "In our tests on 39 superconductors it gave 0.3 to 5.5 times the measured transition temperature, and typically 1.3 times, on 20 its λ was typically 1.5 times the value inferred from experiment, and a few metals that hardly superconduct, or don't, got transitions of up to 12 K."}, "notes": ["The mesh of phonons stands for a supercell 12 Å wide. The electrons' smearing of 0.4 eV, with which the phonons were calculated, can hide a weak charge-density wave.", "A transition temperature of zero means that none was found down to 0.1 K."], "values": {"electron_phonon_coupling_lambda": 0.18, "lambda_by_the_element_that_moves": {"Mo": 0.09, "C": 0.09}, "three_lowest_branches_share_of_lambda_percent": 50, "most_strongly_coupled_share_of_the_zone_that_gives_half_of_lambda_percent": 31, "superconducting_temperature_K": 0.0, "superconducting_temperature_at_other_mu_star_K": {"0.10": 0, "0.16": 0}, "superconducting_temperature_anisotropic_K": 0.0, "sommerfeld_coefficient_with_phonon_enhancement_mJ_per_K2_per_mol_of_formula_units": 1.1, "states_of_both_spins_at_fermi_level_per_eV_per_atom": 0.19, "plasma_energy_eV": 4.2, "root_mean_square_fermi_speed_1e6_m_per_s": 0.6, "coupling_weighted_logarithmic_mean_phonon_energy_meV": 46, "coupling_weighted_root_mean_square_phonon_energy_meV": 56, "lambda_times_mean_square_phonon_energy_meV2": 580, "phonon_energy_below_which_half_of_lambda_lies_meV": 54, "highest_phonon_energy_meV": 90}, "measured": ["Measured on MoC (phase not stated): Sommerfeld coefficient 2.2 mJ/(K²·mol of atoms) (per mole of metal atoms; nearly stoichiometric, composition closest to 1:1).", "Measured on MoC (phase not stated): electron–phonon coupling constant 0.67.", "Measured on MoC (phase not stated): superconducting temperature 14.3 K.", "Measured on MoC (phase not stated): superconducting temperature 14 K."], "structure": {"cell": {"a": 2.911, "c": 2.817}, "sites": [["Mo", "1a", 0, 0, 0], ["C", "1d", "1/3", "2/3", 0.5]], "relaxed_in": "r²SCAN", "starting_structure": "a calculated one from the Materials Project"}, "ground_state": {"method": "r²SCAN", "program": "dft", "energy_above_hull_meV_per_atom": 0, "magnetic_order": "none"}, "notes_on_the_results": {"notes": ["With an eighth of the points on the mesh for the Fermi surface, λ comes out within 1%. The full mesh's density of states is within 3% of the converged one. The phonons' own mesh wasn't refined. The phonons were calculated directly at only some of the wavevectors that would double the primitive cell, so an instability there could be missed. They are only interpolated at q = (0, 0, 0.5) and q = (0.5, 0, 0.5) in the reciprocal axes of the cell that is given."]}, "run_times": {"this_property": ["r²SCAN single point (2 atoms, 8×8×8 k-mesh): 2 s on 4 vCPUs (AMD EPYC).", "r²SCAN relaxation, 2 runs (2 atoms): 11 s (12,696 k-points, 3 steps) and 16 s (5,202 k-points, 4 steps) on 4 vCPUs.", "r²SCAN DFPT electron–phonon coupling with its ground state, Boltzmann resistivity and Eliashberg equations (2 atoms, 2,160 k-points, 80-point q-mesh, 80,000-point fine k- and q-mesh): 5.9 min on 16 vCPUs (AMD EPYC).", "Together these used 97 vCPU-minutes."]}}